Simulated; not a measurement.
{"formula": "Y6Ge2TeSe3", "space_group": "C2/m", "property": "relaxed structure and formation energy", "method": {"name": "r²SCAN+rVV10", "program": "dft"}, "notes": ["A learned potential took the relaxation's first steps, and DFT finished it. No distortion of lower symmetry was looked for, except any that an order of spins or orbitals brings, so the crystal may be unstable against one.", "The values with spin–orbit coupling rest on a further run, with no atom moved. All the others leave it out.", "The hull is built from a list of measured and predicted phases of these elements, in the same method. Most of those were relaxed by a learned potential and then loosely by DFT, which in a few left the potential's cell as it was.", "In our tests the cohesive energies of 22 transition metals missed by 0.4 eV per atom on average, and a compound carries its elements' errors in proportion.", "The states at the Fermi level are averaged over about 0.1 eV.", "A label such as Y1 counts that element's sites, in the structure's order.", "The formation energy is relative to hcp Y (ferromagnetic in r²SCAN+rVV10, unlike the real metal; the moments lower that metal by about 40 meV per Y atom), diamond Ge, trigonal Te and trigonal Se.", "Our list of phases has no other structure of this formula, so none was compared."], "structure": {"cell": {"a": 18.032, "b": 4.143, "c": 8.331, "beta": 102.74}, "sites": [["Y", "4i", 0.1702, 0, 0.5764], ["Y", "4i", 0.1731, 0, 0.1035], ["Y", "4i", 0.493, 0, 0.7303], ["Ge", "4i", 0.333, 0, 0.6657], ["Te", "2a", 0, 0, 0], ["Se", "2c", 0, 0, 0.5], ["Se", "4i", 0.3373, 0, 0.1641]], "relaxed_in": "r²SCAN+rVV10", "before_relaxation": {"source": "a calculated one from the Alexandria database", "space_group": "C2/m", "cell": {"a": 18.14, "b": 4.168, "c": 8.388, "beta": 102.71}, "sites": [["Y", "4i", 0.17, 0, 0.5769], ["Y", "4i", 0.1731, 0, 0.1039], ["Y", "4i", 0.493, 0, 0.7293], ["Ge", "4i", 0.3327, 0, 0.6652], ["Te", "2a", 0, 0, 0], ["Se", "2c", 0, 0, 0.5], ["Se", "4i", 0.3373, 0, 0.164]]}}, "values": {"formation_energy_eV_per_atom": -1.732, "energy_above_hull_meV_per_atom": 31, "cohesive_energy_eV_per_atom": 5.46, "band_gap_eV": 0.0, "states_at_fermi_level_per_eV_per_atom": 0.28, "unenhanced_sommerfeld_coefficient_mJ_per_K2_per_mol_of_atoms": 0.66, "density_g_per_cm3": 5.71, "volume_Å3_per_atom": 25.29, "magnetic_order": "none", "formation_energy_with_spin_orbit_eV_per_atom": -1.73, "band_gap_with_spin_orbit_eV": 0.0, "states_at_fermi_level_with_spin_orbit_per_eV_per_atom": 0.28, "dimensions_of_bonding": 3, "is_polar": false, "nearest_neighbours_Å": {"Y–Ge": 2.82, "Y–Se": 2.85, "Y–Te": 3.04}, "neighbours": {"Y1": "3 Ge (1 at 2.86 and 2 at 2.88 Å) and 3 Se (1 at 2.99 and 2 at 3.02 Å)", "Y2": "2 Ge at 2.84 Å, 3 Se (1 at 2.89 and 2 at 3.02 Å) and 1 Te at 3.05 Å", "Y3": "1 Ge at 2.82 Å, 3 Se (2 at 2.85 and 1 at 2.99 Å) and 2 Te at 3.04 Å", "Ge": "6 Y at 2.82 to 2.88 Å [octahedron, angles 87 to 94°]", "Te": "6 Y (4 at 3.04 and 2 at 3.05 Å) [TeY₆ octahedron, angles 85 to 95°]", "Se1": "6 Y (4 at 2.85 and 2 at 2.99 Å) [SeY₆ octahedron, angles 87 to 93°]", "Se2": "6 Y (1 at 2.89, 1 at 2.99 and 4 at 3.02 Å) [SeY₆ octahedron, angles 85 to 96°]"}, "shortest_distances_of_other_pairs_Å": {"Y–Y": 3.9}, "lowest_mixture_of_other_formulas": [{"formula": "Y10Ge3Se7", "space_group": "C2/m", "share_of_atoms": 0.417, "formation_energy_eV_per_atom": -1.87, "structure_is_by_analogy": true}, {"formula": "Y8Ge3Te4Se", "space_group": "R-3m", "share_of_atoms": 0.333, "formation_energy_eV_per_atom": -1.569, "structure_is_from": "Alexandria"}, {"formula": "Y3GeSe2", "space_group": "Immm", "share_of_atoms": 0.25, "formation_energy_eV_per_atom": -1.843, "structure_is_from": "OQMD"}], "energy_above_that_mixture_meV_per_atom": 31}, "notes_on_the_results": {"notes": ["Through its 3 Se, Y1 shares edges with 3 Y, and corners with 9 Y (Y–Se–Y 85 to 180°). Through its 1 Te and 3 Se, Y2 shares edges with 5 Y, and corners with 10 Y (Y–Se/Te–Y 85 to 180°). Through its 2 Te and 3 Se, Y3 shares edges with 8 Y, and corners with 9 Y (Y–Se/Te–Y 85 to 180°). That count leaves out Ge.", "No lower state came from starting with parallel spins."], "on_the_method": {"known_error": "On compounds with a large volume per atom in our tests, it missed measured formation enthalpies by 0.06 eV per atom and volumes by 1.7% on average. Its competing phases and elements may have used any of our builds. Put on one zero, their energies agreed within 0.13 meV per atom in nine of ten, but about one magnetic run in fifty ended in another state."}}, "run_times": {"relaxation_and_ground_state": ["The learned potential PET-MAD, first guess at the structure, which DFT may not use (12 atoms): 11 s on 4 vCPUs (AMD EPYC).", "r²SCAN+rVV10 single point (12 atoms, 36 k-points, spin-polarised): 21 s on 4 vCPUs (AMD EPYC).", "r²SCAN+rVV10 single point, 4 runs (12 atoms): from 8 s (120 k-points, light settings) to 14 s (288 k-points) on 16 vCPUs (AMD EPYC), summing to 43 s.", "r²SCAN+rVV10 relaxation (12 atoms, 144 k-points, 5 steps): 21 s on 16 vCPUs (AMD EPYC).", "r²SCAN+rVV10 single point with band energies (12 atoms, 160 k-points, bands at 225 k-points): 18 s on 16 vCPUs (AMD EPYC).", "r²SCAN+rVV10 single point with density of states (12 atoms, 80 k-points, 640-point k-mesh for the density of states): 8 s on 16 vCPUs (AMD EPYC).", "r²SCAN+rVV10+SOC single point with density of states (12 atoms, 80 k-points, 640-point k-mesh for the density of states): 57 s on 16 vCPUs (AMD EPYC).", "Together these used 41 vCPU-minutes."]}}